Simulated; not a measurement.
{"step": "CH3NHCHCH2* → CH3NHCCH2* + H*", "face": "Ni(111)", "about": "Part of a network of reactions for the thermal atomic layer deposition of Ni on itself. The slab was cut from the crystal at rev-vdW-DF2's lattice (a = 3.497 Å), and is 6.1 Å thick, with its lowest 50% of atoms held. It's a magnet in rev-vdW-DF2, with up to 0.7 μB on an atom, and the learned potentials that proposed its structures take no spin. In rev-vdW-DF2's tests of this slab with Cl, CO and an adatom, a finer k-mesh than the energies' moved an energy of adsorption by up to 0.01 eV (0.8%), a wider cell (where the site was the same) by 0.007 eV (0.4%), and more held layers by 0.01 eV (0.6%), where the percentages are of those energies' mean size. r²SCAN+rVV10 makes the clean slab a stronger magnet than rev-vdW-DF2 does (0.81 μB an atom against 0.65), and can stand apart on it: counted from CH₄ and H₂, it puts a C atom 0.48 eV higher, against at most 0.13 on the pure metals without spin.", "method": "Plane-wave PAW DFT in our DFT code. rev-vdW-DF2 made the structures and vibrations, from starts that learned potentials proposed, and r²SCAN+rVV10, optB88-vdW and RPBE are single points on those structures. optB88-vdW is close kin to rev-vdW-DF2, so their agreement shows little, and RPBE has no dispersion, so it binds large fragments too weakly. A star marks what is adsorbed. Each fragment is alone in its cell on a clean face, where a film that grows is crowded and rough. Energies are electronic, with no zero-point energy unless they say so. The slab is Ni64, with its lowest 32 atoms held, in a cell of 0.85 nm² by 22.5 Å, with a dipole correction. Its k-mesh is 2×2 shifted for structures and 3×3 shifted for energies, which are extrapolated from a Gaussian smearing of 0.2 eV. Each energy had a search for lower electronic states. rev-vdW-DF2's also tested for a magnet, and the other methods have spin only where it found one. Wavenumbers are with the slab held still, so by the reduced mass the stretch of a bond to one of its atoms is too low, by up to about half where that atom is much the lighter. Reactants and products are each at their lowest found, and apart, from runs that aren't among those timed here. Free molecules and solids were relaxed in rev-vdW-DF2 too, in cells and meshes of their own, and each method has one cutoff for them and the slab. Atoms count as bonded within 1.22 times the sum of their covalent radii plus 0.1 Å, and hollows of different stacking aren't told apart.", "search": "The learned potential PET-MAD began 18 scans and 40 guesses with the bonds half made, and refined the lowest, which it also tried at 24 other places. Another learned potential climbed from 32 copies of the lowest tops. DFT tried 2 of the lowest paths, and a lower one may exist. Moves between sites and conformers are taken to be faster than the step. One calculator jumped between all these structures, which is the likely cause of any warning on its trajectory's energy.", "known_errors": ["Against 15 barriers of small molecules on Ru, Rh, Ir and NiAl, derived from measurements (three are those of functionals that match molecular beams, one of them RPBE), the mean absolute error was 0.41 eV (46% of the mean size) in rev-vdW-DF2, 0.50 (55%) in r²SCAN+rVV10, 0.35 (39%) in optB88-vdW and 0.16 (18%) in RPBE. On average rev-vdW-DF2 put the 7 from the gas 0.56 eV (77%) too low, the 5 splittings on the surface 0.29 eV (31%) too low and the 3 recombinations 0.28 eV (22%) too high. In rev-vdW-DF2, 29 differences between them of over 0.2 eV (0.87 on average) were 58% off, and 86% had the right sign. So rev-vdW-DF2 missed our pass mark (0.2 eV and 25%, with differences under 50% off and 85% right in sign). RPBE met it. Trends between faces are barely tested. No measured case had a halogen, a precursor or a large ligand, or was on Mo or a silicide.", "A random 162 steps were searched again on PET-MAD alone, about three times as hard and from another seed. In rev-vdW-DF2 its top was over 0.1 eV lower (about 14% of a typical barrier) in 24, and that much higher in 11. Only 10 of the lower ones were converged saddles that lead to the products, and those were at most 0.5 eV lower.", "As a test of the program alone, VASP made r²SCAN+rVV10 single points on the same structures for 1099 steps of smaller fragments without spin. Its barriers differed from our DFT code's by a mean 0.004 eV (0.6% of their mean size), and by at most 0.03."], "outcome": "The top is a saddle that was converged on DFT's forces, with a negative curvature along its mode. DFT relaxations from its two sides gave the structures before and after it. Those could stop at 0.05 eV/Å, so either may be a shelf and no true minimum.", "top_above_the_reactants_eV": {"rev-vdW-DF2": 0.6, "r²SCAN+rVV10": 0.56, "optB88-vdW": 0.69, "RPBE": 0.75, "range": "0.19 eV, 29% of their mean size (0.13 eV without RPBE)"}, "top_above_the_free_molecule_eV": {"rev-vdW-DF2": -0.94, "r²SCAN+rVV10": -1.15, "optB88-vdW": -0.83, "RPBE": 0.46, "range": "1.61 eV, 191% of their mean size (0.32 eV without RPBE)", "signs": "differ, but only by RPBE's"}, "reaction_energy_eV": {"rev-vdW-DF2": 0.0, "r²SCAN+rVV10": -0.08, "optB88-vdW": 0.07, "RPBE": 0.13, "range": "0.21 eV, of values near zero (0.15 eV without RPBE)", "signs": "differ"}, "rates": {"about": "By transition-state theory, at kT/h over the highest in free energy of the top and the two sides, with no tunnelling, diffusion or count of equivalent paths. Where two fragments meet, a constant is per site, and is to be multiplied by both coverages. The adsorbate's atoms vibrate harmonically on a rigid slab, with imaginary modes and those under 50 cm⁻¹ raised to that, which understates the entropy of what is loosely bound.", "°C": [200, 300, 400], "forward": {"rev-vdW-DF2_zero_point_change_to_the_top_eV": -0.17, "rev-vdW-DF2_prefactor_over_the_top_at_300_°C_per_s": "5.0e+12", "log10_rate_constant_per_s": {"rev-vdW-DF2": [8.0, 8.9, 9.5], "r²SCAN+rVV10": [8.5, 9.3, 9.8], "optB88-vdW": [7.1, 8.1, 8.9], "RPBE": [6.5, 7.6, 8.4], "range": [2.0, 1.7, 1.4], "range_without_RPBE": [1.4, 1.2, 0.9]}}, "backward": {"rev-vdW-DF2_zero_point_change_to_the_top_eV": -0.03, "rev-vdW-DF2_prefactor_over_the_top_at_300_°C_per_s": "1.3e+13", "log10_rate_constant_per_s": {"rev-vdW-DF2": [6.9, 8.1, 8.9], "r²SCAN+rVV10": [6.5, 7.7, 8.6], "optB88-vdW": [6.7, 7.9, 8.7], "RPBE": [6.7, 7.9, 8.7], "range": [0.4, 0.4, 0.3], "range_without_RPBE": [0.4, 0.4, 0.3]}}, "from_the_gas": {"about": "Of an ideal gas that is trapped at every collision, and then either leaves or takes this step, on 15 sites a nm².", "collisions_per_site_and_s_at_10_Pa": [11000.0, 9700.0, 9000.0], "log10_chance_per_collision": {"rev-vdW-DF2": [0.0, 0.0, 0.0], "r²SCAN+rVV10": [0.0, 0.0, 0.0], "optB88-vdW": [0.0, 0.0, 0.0], "RPBE": [-9.1, -8.4, -7.8], "range": [9.1, 8.4, 7.8], "range_without_RPBE": [0.0, 0.0, 0.0]}}}, "in_rev-vdW-DF2": {"apart": {"CH3NHCHCH2*": "C to 1 Ni (×2); N to 1 Ni", "CH3NHCCH2*": "C to 1 Ni; C to 2 Ni; N to 1 Ni", "H*": "H to 3 Ni"}, "along_the_path": {"before": {"eV_against_the_top_on_the_structures_mesh": -0.56, "parting_C4–H5_Å": 1.1, "bonded": "C to 1 Ni (×2); N to 1 Ni"}, "top": {"eV_against_the_top_on_the_structures_mesh": 0.0, "parting_C4–H5_Å": 1.7, "bonded": "C to 1 Ni; C to 2 Ni; H to 1 Ni; N to 1 Ni"}, "after": {"eV_against_the_top_on_the_structures_mesh": -0.56, "parting_C4–H5_Å": 2.78, "bonded": "C to 1 Ni; C to 3 Ni; H to 3 Ni; N to 1 Ni"}}, "at_the_top": {"bonds_to_the_slab_Å": {"C1–Ni(s)": [2.04], "C4–Ni(s)": [1.9, 2.06], "H5–Ni(s)": [1.5], "N6–Ni(s)": [2.01]}, "own_bonds_Å": {"C1–C4": 1.42, "C4–N6": 1.44, "N6–C8": 1.47}, "bader_charge_e": -0.23, "bader_charges_e": {"C1": -0.14, "C4": 0.09, "N6": -1.0, "C8": 0.31}, "work_function_eV": {"clean": 5.33, "with_it": 4.02}, "d_band_centre_of_the_bonded_atoms_when_clean_eV": -1.46, "moment_of_the_cell_μB": {"clean": 41.45, "with_it": 40.27}, "largest_move_of_a_slab_atom_Å": 0.14, "wavenumbers_cm-1": "818i 84 127 185 213 252 304 321 346 401 468 604 660 719 837 868 996 1066 1107 1118 1281 1377 1394 1419 1434 1445 1838 2928 2966 3004 3038 3061 3328", "structure_Å": "C1 0.00 0.00 2.07; H2 0.27 1.06 2.15; H3 -0.76 -0.32 2.79; C4 0.98 -0.90 1.59; H5 2.54 -0.24 1.54; N6 1.04 -2.27 2.02; H7 2.00 -2.55 2.22; C8 0.10 -2.76 3.05; H9 0.25 -2.23 4.01; H10 -0.93 -2.63 2.70; H11 0.29 -3.84 3.18; Ni(s) -0.41 -0.49 0.13; Ni(s) 2.12 -0.51 0.13; Ni(s) 0.84 -2.73 0.08"}}, "notes": ["No barrier was sought between the gas and its adsorbed state."], "run_times": ["a search for a fragment's poses with the learned potential PET-MAD (75 atoms): 546 s on 16 vCPUs (Intel Xeon).", "a search for a step's saddles with the learned potential PET-MAD (75 atoms): 963 s on 16 vCPUs (AMD EPYC).", "rev-vdW-DF2 search for a saddle and its ends in our DFT code, with the learned potential PET-MAD choosing the steps (75 atoms): 2,015 s on 16 vCPUs (Intel Xeon).", "rev-vdW-DF2 relaxation of a slab in our DFT code (64 atoms): 78 s on 16 vCPUs (AMD EPYC).", "rev-vdW-DF2 single point on a slab in our DFT code, with a search for lower electronic states, 3 runs (64 to 75 atoms): 145 to 195 s each on 16 vCPUs (AMD EPYC, Intel Xeon).", "r²SCAN+rVV10 single point on a slab in our DFT code, with a search for lower electronic states, 2 runs (64 to 75 atoms): 550 to 1,036 s each on 16 vCPUs (Intel Xeon).", "optB88-vdW single point on a slab in our DFT code, with a search for lower electronic states, 2 runs (64 to 75 atoms): 158 to 267 s each on 16 vCPUs (AMD EPYC, Intel Xeon).", "RPBE single point on a slab in our DFT code, with a search for lower electronic states, 2 runs (64 to 75 atoms): 176 to 316 s each on 16 vCPUs (AMD EPYC, Intel Xeon).", "searches for saddles and their ends with a learned potential, and not DFT (75 atoms): 15 s on one shared H100.", "rev-vdW-DF2 force constants of an adsorbate by finite differences in our DFT code, 2 runs (75 atoms): 1,197 to 1,579 s each on 16 vCPUs (Intel Xeon)."]}